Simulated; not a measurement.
{"formula": "TiPO4", "space_group": "Cmcm", "property": "phonon spectrum", "method": {"name": "harmonic phonons by finite displacements in r²SCAN+U", "program": "The DFT code for the forces and phonopy 4.13 for the interpolation, with our own scripts for the force constants and sums", "known_error": "In our tests of r²SCAN on magnetic insulators, mostly with a U, the highest optical frequency at Γ, without any longitudinal shift, was typically 1% from the measured one and at worst 35% (17 crystals), and the entropy, which lacks the spins' part, up to 22% too low (4)."}, "notes": ["The force constants are from frozen waves at 10 distinct wavevectors, on a superlattice that is at least 10 Å across.", "Its magnetic state has less symmetry than its space group, as has any distortion that comes with it, which can split modes, and where it makes two kinds of one named point, the softer is listed.", "The LO–TO splitting is from Born charges and ε∞ found by perturbation theory with PBEsol+U, on the crystal as relaxed in PBEsol+U, with a U of 4 eV on Ti, so the longitudinal modes and the highest frequency are less sure than the rest.", "The optical frequencies at Γ are without the shift of the longitudinal modes.", "The sums over the modes are given whether or not the crystal survives to each temperature, and leave out anharmonicity, thermal expansion and the spins' part.", "An instability between the calculated wavevectors could be missed, as could a weak one to a uniform strain.", "The Debye temperature is that of a Debye spectrum with the same mean frequency, and can lie far from the usual one, which rests on the sound waves.", "The dispersion's lines are in the reciprocal axes of the conventional cell, and run from Γ up to the wave that doubles the primitive cell. A point with * is interpolated, which is least sure for the lowest branches, and can make a real mode imaginary. At ζ = 0 the longitudinal modes have their shift for that direction. The moments make some equivalent directions unlike. Each line is only one of those, and its indices don't say which.", "Wavevectors q are in the reciprocal axes of the conventional cell. After ≡ comes the shortest equivalent one.", "The remaining notes are on the crystal's structure and ground state.", "r²SCAN+U can choose the wrong magnetic order, or give one to a crystal that really has none.", "A U can give moments to a compound with one d electron that really has none, as it does the metal SrVO₃, and VO₂, whose ions really pair."], "values": {"has_imaginary_modes": false, "highest_frequency_cm-1": 1183, "optical_frequencies_at_gamma_cm-1": [171, 183, 193, 210, 222, 239, 243, 267, 293, 316, 319, 334, 396, 409, 423, 448, 449, 478, 479, 536, 545, 552, 554, 657, 661, 939, 945, 950, 955, 1044, 1045, 1049, 1137], "highest_longitudinal_frequency_at_gamma_cm-1": 1182, "frequencies_at_zone_boundary_cm-1": {"q = (1/2, 1/2, 0)": [104, 137, 153, 168, 177, 217, 231, 233, 263, 269, 271, 278, 301, 305, 312, 368, 370, 380, 466, 476, 486, 497, 528, 551, 556, 585, 642, 688, 944, 948, 960, 1005, 1044, 1062, 1115, 1146], "q = (1, 0, 0) ≡ (0, 1, 0)": [110, 112, 176, 197, 199, 200, 206, 216, 229, 243, 271, 279, 299, 305, 312, 332, 334, 401, 461, 477, 497, 518, 520, 565, 568, 578, 675, 682, 945, 957, 971, 981, 1034, 1070, 1105, 1170], "q = (1, 0, 1/2) ≡ (0, 1, 1/2)": [123, 123, 170, 170, 207, 207, 228, 228, 231, 231, 276, 276, 307, 307, 308, 308, 366, 366, 473, 473, 507, 507, 554, 554, 555, 555, 682, 682, 951, 951, 974, 974, 1058, 1058, 1127, 1127], "q = (0, 0, 1/2)": [124, 124, 128, 128, 136, 136, 199, 199, 274, 274, 278, 278, 321, 321, 343, 343, 452, 452, 464, 464, 487, 487, 538, 538, 552, 552, 674, 674, 945, 945, 949, 949, 1044, 1044, 1146, 1146], "q = (1/2, 1/2, 1/2)": [136, 136, 158, 158, 201, 201, 242, 242, 258, 258, 280, 280, 300, 300, 315, 315, 389, 389, 472, 472, 494, 494, 543, 543, 557, 557, 674, 674, 944, 944, 986, 986, 1038, 1038, 1133, 1133]}, "dispersion_cm-1": {"(ζ, 0, 0)": {"ζ = 0": [0, 0, 0, 171, 183, 201, 210, 222, 239, 243, 267, 293, 319, 334, 396, 409, 419, 423, 448, 449, 478, 479, 536, 545, 554, 557, 657, 661, 945, 950, 955, 1044, 1045, 1049, 1101, 1137], "ζ = 1/2*": [125, 135, 144, 180, 197, 205, 219, 230, 260, 271, 289, 291, 301, 304, 317, 340, 361, 390, 453, 476, 487, 499, 538, 545, 566, 580, 663, 667, 934, 957, 961, 1025, 1035, 1058, 1119, 1136], "ζ = 1": [110, 112, 176, 197, 199, 200, 206, 216, 229, 243, 271, 279, 299, 305, 312, 332, 334, 401, 461, 477, 497, 518, 520, 565, 568, 578, 675, 682, 945, 957, 971, 981, 1034, 1070, 1105, 1170]}, "(0, ζ, 0)": {"ζ = 0": [0, 0, 0, 171, 183, 193, 210, 222, 239, 243, 267, 293, 316, 334, 343, 406, 409, 423, 448, 449, 479, 536, 544, 552, 554, 590, 657, 661, 939, 950, 955, 963, 1045, 1049, 1137, 1182], "ζ = 1/2*": [78, 86, 132, 173, 190, 195, 209, 226, 229, 233, 269, 280, 315, 324, 334, 365, 367, 412, 456, 470, 489, 529, 532, 551, 571, 581, 645, 688, 942, 954, 964, 973, 1035, 1061, 1117, 1180], "ζ = 1": [110, 112, 176, 197, 199, 200, 206, 216, 229, 243, 271, 279, 299, 305, 312, 332, 334, 401, 461, 477, 497, 518, 520, 565, 568, 578, 675, 682, 945, 957, 971, 981, 1034, 1070, 1105, 1170]}, "(0, 0, ζ)": {"ζ = 0": [0, 0, 0, 171, 192, 193, 210, 222, 243, 259, 267, 293, 316, 319, 334, 396, 423, 448, 449, 478, 479, 498, 536, 545, 552, 554, 661, 682, 939, 945, 950, 955, 1044, 1045, 1137, 1149], "ζ = 1/4*": [67, 70, 79, 160, 173, 181, 194, 212, 250, 253, 294, 303, 307, 312, 334, 372, 445, 449, 454, 474, 479, 496, 537, 541, 552, 553, 661, 683, 941, 946, 949, 953, 1043, 1045, 1143, 1146], "ζ = 1/2": [124, 124, 128, 128, 136, 136, 199, 199, 274, 274, 278, 278, 321, 321, 343, 343, 452, 452, 464, 464, 487, 487, 538, 538, 552, 552, 674, 674, 945, 945, 949, 949, 1044, 1044, 1146, 1146]}}, "density_of_states": {"bin_width_cm-1": 100, "percent_of_modes": [1, 13, 19, 14, 11, 12, 6, 0, 0, 10, 6, 6]}, "mean_frequency_cm-1": 505, "mean_frequency_by_element_cm-1": {"Ti": 281, "P": 644, "O": 527}, "debye_temperature_of_the_mean_frequency_K": 970, "widest_gap_cm-1": 239, "branch_groups": [{"branches": 26, "range_cm-1": [0, 592], "kinetic_energy_percent": {"O": 65, "Ti": 22, "P": 12}}, {"branches": 2, "range_cm-1": [642, 692], "kinetic_energy_percent": {"O": 74, "P": 19}}, {"branches": 6, "range_cm-1": [931, 1070], "kinetic_energy_percent": {"O": 71, "P": 28}}, {"branches": 2, "range_cm-1": [1101, 1183], "kinetic_energy_percent": {"O": 62, "P": 37}}], "zero_point_energy_meV_per_atom": 94.0, "vibrational_free_energy_meV_per_atom": {"50 K": 94, "100 K": 93, "200 K": 88, "298 K": 76, "600 K": 10, "1000 K": -129}, "vibrational_entropy_J_per_K_mol_atoms": {"50 K": 0.5, "100 K": 2.6, "200 K": 8.4, "298 K": 14.0, "600 K": 27.3, "1000 K": 38.8}, "isochoric_heat_capacity_J_per_K_mol_atoms": {"50 K": 1.3, "100 K": 5.3, "200 K": 11.9, "298 K": 15.9, "600 K": 21.5, "1000 K": 23.5}, "isochoric_specific_heat_at_298_K_J_per_g_K": 0.67, "mean_on_site_force_constant_N_per_m": {"Ti": 280, "P": 994, "O": 350}, "rms_displacement_along_one_axis_at_298_K_Å": {"Ti": 0.067, "P": 0.062, "O": 0.079}, "rms_displacement_along_one_axis_at_0_K_Å": {"Ti": 0.04, "P": 0.038, "O": 0.054}, "rms_displacement_by_axis_at_298_K_Å": {"Ti": {"a": 0.067, "b": 0.067, "c": 0.066}, "P": {"a": 0.057, "b": 0.06, "c": 0.068}, "O": {"a": 0.078, "b": 0.079, "c": 0.081}}}, "measured": ["The measured highest Raman-active phonon that isn't an LO mode is 1138 cm⁻¹, the highest of the Raman-active modes, at room temperature, by Raman scattering, on a single crystal (Wulferding et al., arXiv:1311.6538, 2013).", "A measured frequency includes anharmonicity, which a harmonic one leaves out, and a mode that the measurement doesn't see can lie higher.", "Measured: highest zone-centre phonon 1138 cm⁻¹ (single crystal, 295 K, Raman scattering)."], "structure": {"cell": {"a": 5.305, "b": 7.932, "c": 6.434}, "sites": [["Ti", "4a", 0, 0, 0], ["P", "4c", 0, 0.3496, 0.25], ["O", "8f", 0, 0.2423, 0.0541], ["O", "8g", 0.2411, 0.4617, 0.25]], "relaxed_in": "r²SCAN+U (U = 1.4 eV on Ti)", "starting_structure": "a measured one from the Crystallography Open Database"}, "ground_state": {"method": "r²SCAN+U", "program": "dft", "energy_above_hull_meV_per_atom": 0, "magnetic_order": "antiferromagnetic"}, "notes_on_the_results": {"notes": ["The zone's boundary is listed only where a wave doubles the cell. The softest mode there has 45% of its kinetic energy on O, 35% on Ti and 21% on P, and moves the atoms mostly along b. O moves furthest.", "The forces are those of its calculated antiferromagnetic order at 0 K."]}, "run_times": {"this_property": ["r²SCAN+U single point, 136 runs (spin-polarised): from 15 s (24 atoms, 96 k-points) to 2.5 min (96 atoms, 24 k-points) on 16 vCPUs, summing to 1.9 h.", "PBEsol+U single point, 4 runs (24 atoms, spin-polarised): from 11 s (36 k-points) to 12 s (24 k-points, light settings) on 4 vCPUs (AMD EPYC), summing to 45 s.", "PBEsol+U single point (24 atoms, 144 k-points, spin-polarised): 11 s on 16 vCPUs (AMD EPYC).", "PBEsol+U search for the lowest filling of the orbitals, 2 runs (24 atoms, 12 k-points, spin-polarised, light settings): 6 to 41 s each on 4 vCPUs (AMD EPYC).", "PBEsol+U relaxation (24 atoms, 36 k-points, spin-polarised, 7 steps): 16 s on 16 vCPUs (AMD EPYC).", "PBEsol+U single point with band energies, 3 runs (24 atoms, 144 k-points, spin-polarised): from 13 s (bands at 17 k-points) to 23 s (bands at 95 k-points) on 16 vCPUs (AMD EPYC), summing to 55 s.", "PBEsol+U DFPT permittivity and Born charges with their ground state (24 atoms, 36 k-points, spin-polarised): 98 s on 16 vCPUs (AMD EPYC).", "phonopy, phonon spectrum and thermal properties from given force constants (12 atoms): 3 s on 4 vCPUs (AMD EPYC).", "phonopy, phonon density of states from given force constants (12 atoms): 2 s on 4 vCPUs (AMD EPYC).", "phonopy, phonon dispersion from given force constants (12 atoms): 1 s on 4 vCPUs (AMD EPYC).", "Together these used 32 vCPU-hours."]}}